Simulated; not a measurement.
{"formula": "C8H8O3S", "space_group": "P2_1/c", "property": "orbital make-up of the electronic states", "method": {"name": "r²SCAN+rVV10, with Löwdin's projections of the states", "program": "our DFT code", "known_error": "In our tests on 61 crystals, our DFT code and VASP agreed within 0.05 eV on a centre and 1 point on a share nine times in ten, but another choice of orbitals often changes a share by 10 to 60% of itself, and typically moves a centre by 0.1 eV, or by 0.3 for an early metal's d and 0.7 for a metal's p."}, "notes": ["Our DFT code projects the states on free atoms' orbitals, made orthogonal by Löwdin's method, and our own script averages over energy, so counts and shares are approximate.", "A shell's centre is the mean energy of the middle 80% of its filled states, over all its element's atoms, and its marks are the means around their 10% and 90% points. Its count includes its share of the bonds, so a formally empty shell has one too.", "Energies are from the valence-band top, and states are counted down to −12 eV. A shell may have gaps between its marks, so its centre is a mean and needn't be a level. Weight in a distant band can pull a mark far out, and the centre too.", "The shares of the highest filled and the lowest empty state are means over any states that are degenerate with them. Those within 0.3 eV can differ, since a flatter band nearby can outweigh that state.", "The rest of the states lies in shells that aren't named, such as most elements' outer s, or in no orbital, as between the atoms.", "The remaining notes are on the crystal's structure and ground state.", "In a crystal of molecules, the gap in r²SCAN+rVV10 was typically 35 to 45% narrower than by G₀W₀ in our tests."], "caution": "Some of these results are doubtful; see the notes after them.", "values": {"filled_shells": {"C 2p": {"electrons_per_atom": 2.9, "centre_eV": -4.51, "lower_mark_eV": -9.1, "upper_mark_eV": -0.8}, "H 1s": {"electrons_per_atom": 0.7, "centre_eV": -5.39, "lower_mark_eV": -9.5, "upper_mark_eV": -2.1}, "O 2p": {"electrons_per_atom": 4.7, "centre_eV": -3.02, "lower_mark_eV": -6.4, "upper_mark_eV": -0.6}, "S 3p": {"electrons_per_atom": 1.7, "centre_eV": -6.54, "lower_mark_eV": -10.2, "upper_mark_eV": -4.1}}, "shares_within_0.3_eV_of_the_valence_band_top_percent": {"O 2p": 69, "C 2p": 17, "H 1s": 11, "the rest": 3}, "shares_within_0.3_eV_of_the_conduction_band_bottom_percent": {"C 2p": 74, "O 2p": 19, "S 3p": 1, "H 1s": 1, "the rest": 5}, "shares_of_the_highest_filled_state_percent": {"O 2p": 70, "C 2p": 16, "H 1s": 11, "the rest": 3}, "shares_of_the_lowest_empty_state_percent": {"C 2p": 75, "O 2p": 18, "S 3p": 1, "H 1s": 1, "the rest": 5}}, "structure": {"cell": {"a": 6.041, "b": 7.674, "c": 16.482, "beta": 89.13}, "sites": [["C", "4e", 0.0862, 0.2265, 0.3971], ["C", "4e", 0.0978, 0.1918, 0.0379], ["C", "4e", 0.1144, 0.7416, 0.9491], ["C", "4e", 0.1253, 0.659, 0.0886], ["C", "4e", 0.1979, 0.1981, 0.9608], ["C", "4e", 0.2134, 0.1131, 0.1067], ["C", "4e", 0.2279, 0.6664, 0.0127], ["C", "4e", 0.3553, 0.7375, 0.2299], ["H", "4e", 0.1154, 0.1063, 0.164], ["H", "4e", 0.1608, 0.2188, 0.337], ["H", "4e", 0.1915, 0.7475, 0.8894], ["H", "4e", 0.2097, 0.6912, 0.7514], ["H", "4e", 0.3606, 0.1411, 0.9521], ["H", "4e", 0.3921, 0.6138, 0.003], ["H", "4e", 0.4444, 0.6809, 0.2806], ["H", "4e", 0.4617, 0.6774, 0.6935], ["O", "4e", 0.1141, 0.0423, 0.7173], ["O", "4e", 0.4023, 0.0584, 0.1031], ["O", "4e", 0.4637, 0.0244, 0.6359], ["S", "4e", 0.2699, 0.5612, 0.1697]], "relaxed_in": "r²SCAN+rVV10", "starting_structure": "a measured one from the Crystallography Open Database"}, "ground_state": {"method": "r²SCAN+rVV10", "program": "our DFT code", "energy_above_hull_meV_per_atom": 238, "magnetic_order": "none"}, "notes_on_the_results": {"notes": ["What a shell has below the lowest energy that is counted, as in the 2s bands of N, O and F, is left out, so its count can be short. That limit may run through a band here, so the marks and centres of S 3p may depend on it.", "The remaining notes are on the crystal's structure and ground state.", "Its volume ends 7% smaller than in the measured structure from which it began. The calculation leaves out thermal and zero-point expansion."]}, "run_times": {"this_property": ["Our DFT code, r²SCAN+rVV10 single point with density of states (80 atoms, 48 k-points, 288-point k-mesh for the density of states): 4.9 min on 16 vCPUs (Intel Xeon)."]}}